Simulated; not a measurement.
{"material": "amorphous SiO₂/largely crystalline HfO₂ with an oxide layer of 50% Sc and 50% Ta, at 10.9×10¹⁴ cations/cm²", "family": "thinner and thicker dipole layers between amorphous silica and largely crystalline hafnia", "design": {"dopant": "Ta", "codopant": "Sc", "share": 50, "cations": 12}, "added_cations_1e14_per_cm2": {"Sc": 5.44, "Ta": 5.44}, "method": "Learned potentials made this structure. NEP89 quenched the two films, and PET-MAD relaxed them, and then, with every mass set to 25 u, melted the middle of the stack at 5000 K, held it at 3200 K for 4.5 ps, cooled it to 1400 K in 9 ps and then to 100 K, and relaxed it. r²SCAN at 500 eV (PAW, Γ point, dipole correction) then relaxed it for up to 12 steps, towards 0.12 eV/Å. Atoms tagged 0 stayed where the potentials put them, and those tagged 2 moved as one body. The undoped stacks' and crystalline oxides' values were calculated beforehand in the DFT code, with the same PAW files. A threshold shift is the vacuum step of a blank, which is the same stack with a layer of HfO₂, less this stack's. The blank's layer has as many cations as this one. What HSE06 adds to the blank is taken from a blank with eight. No cell was tested for whether bonds still join the silica to the hafnia.", "check_against_measurements": "At this dose the method failed its check. With La, Al and Y, mean shifts from the blank were 0.37 V off, where predicting no shift gives 0.29, though the three came out in the measured order. From the stack with no layer, which wasn't the check's zero, they were 0.20 V off. The measured values were interpolated or scaled from other doses, and the other elements and quantities are unchecked at this one. Measured with Sc alone, in other stacks: −0.05 V for a whole film of its oxide, with fixed charge taken out (Adachi et al., ECS Transactions 11(4), 157, 2007). Measured with Ta alone, in other stacks: about +0.1 V from a cap of unknown dose (Sato et al., VLSI Symposium 2008).", "limits": "There is no silicon channel, gate metal or fixed charge, and the layer was put at the interface by hand. The potentials have no explicit long-range electrostatics. PET-MAD's energies favour large dipoles more than r²SCAN's do, so it probably exaggerates differences between layers. The slab's free faces can set its gap. The melt's height is fixed by an assumed volume for each oxide, which the added thickness mostly repeats.", "note": "This is one small glass. Its step scatters from glass to glass by 0.6 to 1.2 V, depending on the layer, so only the mean of many is a prediction. A state's shares are as the DFT code divides it among the atoms, and another division would give other shares.", "zero_of_the_shifts": "The blank only adds HfO₂ to HfO₂, which should shift nothing, yet its vacuum step lies 0.41 ± 0.05 V from that of the stack with no layer, for an unknown cause. So the zero of these shifts is unsure by about that much, and those from the blank were mostly more negative than the measured ones. This layer's mean shift is negative from the blank and positive from the stack with no layer, so the calculation doesn't show which way it moves a threshold.", "threshold_shift_of_all_cells_V": {"mean": -0.111, "standard_error": 0.075, "cells": 128, "mean_from_the_stack_with_no_layer": 0.299}, "r2SCAN": {"vacuum_step_hafnia_less_silica_eV": -1.94, "slab_gap_eV": 3.836, "highest_filled_state_shares": {"Si": 0.03, "O": 0.94, "Hf": 0.0, "Ta": 0.0, "Sc": 0.03}, "lowest_empty_state_shares": {"Si": 0.01, "O": 0.35, "Hf": 0.04, "Ta": 0.51, "Sc": 0.09}, "threshold_shift_V": -0.643, "largest_force_left_eV_per_angstrom": 0.082, "dopants": {"Sc": {"effective_coordination_number": 4.85, "oxygen_bond_angstrom": 2.067, "share_of_its_oxygens_on_Si": 0.44, "share_of_its_oxygens_on_Hf": 0.36}, "Ta": {"effective_coordination_number": 5.1, "oxygen_bond_angstrom": 1.947, "share_of_its_oxygens_on_Si": 0.24, "share_of_its_oxygens_on_Hf": 0.55}}, "Si_O_Si_bridges": 42, "oxygens_on_one_Si": 13, "O_O_bonds": 0}, "structure_from_the_learned_potentials": {"cell_angstrom": [10.5, 10.5, 31.0], "elements": "Si O O O O O Si O O O O O Si Si O Si O O O Si O O O Si O Si Si Si O O Si Si O Si Si Si O O O Si Si O Si O O Si O O O O O Si O Si O O O O Si O Si O Si O O O O O O O O O O O O O O O Hf Hf O O O O O Hf Hf Hf Hf O O O O O O O Hf O Hf Hf O Hf O Hf Hf O O O O O Hf O O O O O O Hf O O O Hf O O Hf Hf O Hf O O Hf O Hf Hf O Hf O O O O O O Hf Hf O Ta Ta O O O O Sc O Sc O O Ta Ta O Sc O O O Ta O Sc Sc O O O O O Sc O O O Ta O O O", "tags": "110111110011111110000100100001110110001000001000001010101010001011100111111222121221212111212211212222212221112112122112121111122212212211122211111111111111111111111111111111111111", "positions_angstrom": [[8.795, 2.624, 14.07], [1.243, 6.485, 12.919], [5.498, 1.942, 8.016], [6.974, 8.028, 13.132], [7.568, 3.317, 13.296], [3.446, 8.219, 9.894], [2.546, 6.893, 9.617], [3.601, 1.328, 12.936], [8.62, 5.064, 6.917], [3.021, 6.167, 8.223], [1.608, 9.806, 13.265], [6.479, 4.75, 11.331], [4.781, 8.659, 10.669], [6.218, 3.625, 12.475], [4.761, 7.722, 12.003], [8.156, 6.992, 13.44], [8.538, 6.13, 12.152], [2.45, 4.68, 6.014], [6.457, 4.384, 8.245], [3.416, 8.642, 6.478], [3.221, 0.674, 7.656], [8.163, 5.873, 9.512], [1.993, 8.897, 7.274], [6.089, 3.212, 7.194], [8.915, 8.468, 17.761], [8.752, 9.887, 7.539], [2.376, 6.126, 6.708], [6.188, 8.374, 8.028], [5.011, 3.895, 6.191], [3.727, 1.721, 10.144], [1.854, 5.232, 12.108], [4.458, 1.24, 11.516], [9.232, 0.253, 6.239], [8.003, 5.164, 10.948], [10.164, 3.091, 11.471], [0.744, 7.982, 7.8], [3.233, 3.182, 8.009], [9.786, 8.64, 7.711], [1.05, 7.498, 9.327], [7.53, 5.58, 8.033], [8.826, 3.444, 6.818], [0.48, 1.343, 7.857], [0.002, 1.269, 6.297], [3.533, 9.895, 5.447], [2.658, 5.853, 10.822], [3.462, 3.5, 6.41], [7.404, 2.807, 6.346], [4.726, 8.61, 7.411], [8.807, 0.345, 8.858], [3.287, 2.171, 5.503], [4.916, 9.575, 13.843], [3.953, 1.818, 8.558], [4.423, 4.592, 19.118], [2.821, 0.724, 6.05], [0.769, 4.237, 11.406], [9.991, 2.781, 5.89], [5.689, 2.248, 11.792], [9.069, 2.975, 8.36], [5.395, 8.094, 13.444], [6.768, 6.92, 7.61], [9.789, 1.638, 8.917], [0.836, 6.633, 6.87], [3.869, 7.486, 16.024], [7.237, 9.408, 7.365], [4.823, 10.203, 11.178], [10.389, 1.884, 10.399], [10.006, 2.503, 12.987], [3.229, 7.18, 5.796], [1.272, 0.677, 5.536], [8.8, 3.779, 10.972], [5.279, 4.243, 13.624], [6.042, 8.477, 9.65], [2.844, 3.486, 20.674], [8.815, 5.24, 21.966], [2.824, 2.481, 18.208], [10.155, 5.293, 25.504], [2.098, 5.299, 25.543], [7.666, 3.551, 23.735], [8.949, 3.856, 17.3], [0.95, 0.044, 25.124], [7.955, 1.983, 17.314], [10.192, 3.543, 23.546], [2.099, 8.792, 25.543], [4.053, 10.289, 19.709], [4.899, 5.305, 25.485], [10.168, 0.204, 21.391], [3.53, 8.798, 24.008], [9.62, 3.515, 21.152], [2.401, 5.456, 20.308], [6.122, 5.515, 20.639], [4.901, 1.804, 25.486], [1.484, 7.299, 20.976], [10.192, 7.045, 23.547], [4.941, 7.05, 23.526], [0.072, 0.573, 16.428], [6.998, 0.271, 20.473], [8.783, 5.301, 24.031], [2.853, 8.466, 14.973], [8.782, 1.801, 24.03], [0.95, 7.046, 25.125], [7.668, 7.053, 23.735], [6.191, 0.053, 25.118], [4.9, 8.802, 25.482], [2.597, 8.744, 20.056], [0.951, 3.544, 25.125], [2.412, 0.045, 23.725], [4.94, 3.548, 23.53], [0.188, 3.031, 17.697], [6.44, 2.738, 20.747], [3.871, 7.1, 19.864], [6.192, 3.552, 25.118], [8.93, 1.743, 21.94], [5.69, 0.685, 15.912], [7.34, 5.303, 25.548], [3.821, 5.432, 21.931], [2.414, 3.548, 23.728], [10.155, 8.801, 25.502], [5.229, 10.392, 21.431], [7.691, 9.059, 15.676], [2.101, 1.794, 25.543], [9.516, 10.248, 19.486], [6.192, 7.052, 25.115], [1.833, 5.255, 18.448], [3.861, 8.819, 21.872], [5.163, 7.09, 21.456], [4.813, 3.676, 21.235], [1.65, 0.416, 18.441], [3.531, 1.797, 24.011], [7.342, 1.804, 25.553], [7.664, 0.054, 23.736], [2.441, 1.583, 20.084], [7.339, 8.804, 25.549], [3.53, 5.3, 24.01], [7.861, 8.83, 19.695], [2.411, 7.048, 23.723], [8.782, 8.803, 24.029], [9.222, 8.873, 21.811], [8.932, 7.161, 19.889], [1.6, 10.236, 21.009], [4.939, 0.051, 23.529], [10.159, 1.795, 25.499], [10.19, 0.041, 23.544], [10.03, 6.817, 21.41], [0.131, 9.682, 17.823], [2.831, 0.848, 15.655], [7.108, 1.76, 19.206], [5.881, 5.829, 18.641], [6.423, 8.614, 21.346], [5.441, 1.868, 18.525], [2.644, 6.356, 16.175], [0.527, 4.974, 20.878], [5.889, 5.176, 15.419], [2.087, 3.331, 15.826], [1.052, 6.605, 17.304], [4.959, 7.09, 14.703], [0.593, 2.059, 20.7], [7.444, 0.403, 16.143], [3.135, 10.254, 14.182], [7.72, 6.273, 14.887], [3.327, 4.341, 17.294], [8.291, 1.181, 14.622], [9.608, 5.909, 16.907], [6.956, 10.292, 18.07], [8.906, 7.576, 16.067], [1.448, 8.241, 18.444], [1.038, 8.019, 14.016], [3.54, 3.165, 14.341], [6.433, 7.585, 18.877], [4.677, 3.762, 15.972], [8.573, 3.286, 19.411], [4.01, 1.621, 21.71], [2.71, 4.3, 13.078], [4.868, 10.485, 17.686], [7.068, 4.898, 17.503], [4.889, 6.248, 16.992], [0.242, 8.205, 16.07], [1.456, 1.89, 16.938], [9.446, 7.768, 14.051], [9.108, 3.55, 15.351], [4.248, 8.734, 17.012]]}, "structure_after_r2SCAN": {"cell_angstrom": [10.5, 10.5, 31.0], "elements": "Si O O O O O Si O O O O O Si Si O Si O O O Si O O O Si O Si Si Si O O Si Si O Si Si Si O O O Si Si O Si O O Si O O O O O Si O Si O O O O Si O Si O Si O O O O O O O O O O O O O O O Hf Hf O O O O O Hf Hf Hf Hf O O O O O O O Hf O Hf Hf O Hf O Hf Hf O O O O O Hf O O O O O O Hf O O O Hf O O Hf Hf O Hf O O Hf O Hf Hf O Hf O O O O O O Hf Hf O Ta Ta O O O O Sc O Sc O O Ta Ta O Sc O O O Ta O Sc Sc O O O O O Sc O O O Ta O O O", "tags": "110111110011111110000100100001110110001000001000001010101010001011100111111222121221212111212211212222212221112112122112121111122212212211122211111111111111111111111111111111111111", "positions_angstrom": [[8.845, 2.573, 14.035], [1.407, 6.283, 12.993], [5.498, 1.942, 8.016], [7.168, 7.92, 13.049], [7.571, 3.312, 13.359], [3.473, 8.198, 9.935], [2.56, 6.888, 9.618], [3.788, 1.271, 12.914], [8.62, 5.064, 6.917], [3.021, 6.167, 8.223], [1.878, 9.618, 13.12], [6.568, 4.798, 11.337], [4.832, 8.628, 10.671], [6.282, 3.628, 12.422], [4.879, 7.694, 12.002], [8.368, 6.914, 13.383], [8.748, 6.053, 12.094], [2.45, 4.68, 6.014], [6.457, 4.384, 8.245], [3.416, 8.642, 6.478], [3.221, 0.674, 7.656], [8.223, 5.859, 9.484], [1.993, 8.897, 7.274], [6.089, 3.212, 7.194], [9.213, 8.298, 17.704], [8.752, 9.887, 7.539], [2.376, 6.126, 6.708], [6.188, 8.374, 8.028], [5.011, 3.895, 6.191], [3.762, 1.701, 10.145], [1.935, 5.095, 12.043], [4.571, 1.227, 11.467], [9.232, 0.253, 6.239], [8.095, 5.14, 10.913], [10.188, 3.066, 11.429], [0.744, 7.982, 7.8], [3.233, 3.182, 8.009], [9.786, 8.64, 7.711], [1.069, 7.506, 9.331], [7.53, 5.58, 8.033], [8.826, 3.444, 6.818], [0.48, 1.343, 7.857], [0.002, 1.269, 6.297], [3.533, 9.895, 5.447], [2.7, 5.819, 10.794], [3.462, 3.5, 6.41], [7.404, 2.807, 6.346], [4.726, 8.61, 7.411], [8.807, 0.345, 8.858], [3.287, 2.171, 5.503], [5.176, 9.513, 13.835], [3.953, 1.818, 8.558], [4.71, 4.332, 19.075], [2.821, 0.724, 6.05], [0.752, 4.243, 11.31], [9.991, 2.781, 5.89], [5.803, 2.254, 11.693], [9.069, 2.975, 8.36], [5.605, 8.022, 13.411], [6.768, 6.92, 7.61], [9.789, 1.638, 8.917], [0.836, 6.633, 6.87], [4.086, 7.326, 15.948], [7.237, 9.408, 7.365], [4.906, 10.179, 11.154], [10.418, 1.845, 10.387], [10.041, 2.494, 12.945], [3.229, 7.18, 5.796], [1.272, 0.677, 5.536], [8.786, 3.697, 10.946], [5.293, 4.254, 13.522], [6.079, 8.449, 9.646], [3.194, 3.155, 20.622], [9.222, 4.949, 21.892], [3.082, 2.291, 18.118], [10.582, 4.974, 25.43], [2.524, 4.98, 25.47], [8.092, 3.232, 23.662], [9.163, 3.714, 17.278], [1.376, -0.276, 25.05], [8.164, 1.827, 17.3], [10.619, 3.224, 23.473], [2.526, 8.473, 25.47], [4.389, 9.977, 19.643], [5.326, 4.986, 25.412], [10.579, -0.099, 21.322], [3.957, 8.478, 23.935], [9.996, 3.21, 21.082], [2.786, 5.116, 20.214], [6.503, 5.277, 20.49], [5.328, 1.485, 25.413], [1.907, 6.964, 20.896], [10.618, 6.726, 23.474], [5.367, 6.73, 23.453], [0.252, 0.42, 16.41], [7.358, 0.009, 20.462], [9.21, 4.982, 23.958], [3.095, 8.366, 14.925], [9.209, 1.482, 23.957], [1.377, 6.726, 25.052], [8.095, 6.734, 23.662], [6.617, -0.266, 25.045], [5.326, 8.483, 25.409], [2.973, 8.402, 19.94], [1.378, 3.225, 25.052], [2.838, -0.274, 23.652], [5.366, 3.229, 23.457], [0.432, 2.906, 17.584], [6.924, 2.516, 20.805], [4.32, 6.81, 19.733], [6.619, 3.233, 25.045], [9.346, 1.432, 21.876], [5.926, 0.512, 15.961], [7.766, 4.983, 25.474], [4.235, 5.105, 21.841], [2.841, 3.229, 23.655], [10.582, 8.482, 25.429], [5.586, 10.081, 21.357], [7.948, 8.927, 15.65], [2.528, 1.475, 25.47], [9.862, 10.0, 19.444], [6.619, 6.733, 25.042], [2.183, 5.084, 18.359], [4.246, 8.486, 21.795], [5.549, 6.786, 21.404], [5.198, 3.367, 21.085], [1.964, 0.22, 18.301], [3.958, 1.478, 23.938], [7.769, 1.485, 25.48], [8.091, -0.265, 23.663], [2.81, 1.288, 19.97], [7.766, 8.485, 25.476], [3.957, 4.981, 23.937], [8.249, 8.558, 19.641], [2.838, 6.729, 23.65], [9.209, 8.484, 23.956], [9.63, 8.558, 21.748], [9.353, 6.897, 19.794], [1.99, 9.917, 20.878], [5.365, -0.268, 23.456], [10.586, 1.475, 25.426], [10.617, -0.278, 23.471], [10.434, 6.509, 21.321], [0.44, 9.48, 17.752], [2.952, 0.733, 15.509], [7.431, 1.523, 19.219], [6.11, 5.685, 18.552], [6.806, 8.299, 21.244], [5.692, 1.629, 18.701], [2.854, 6.21, 16.026], [0.905, 4.653, 20.77], [6.114, 4.994, 15.319], [2.326, 3.214, 15.779], [1.308, 6.382, 17.22], [5.2, 6.993, 14.654], [0.967, 1.742, 20.599], [7.697, 0.268, 16.103], [3.354, 10.128, 14.082], [7.942, 6.177, 14.818], [3.626, 4.11, 17.216], [8.406, 1.095, 14.538], [9.833, 5.752, 16.845], [7.273, 10.119, 18.049], [9.157, 7.423, 16.003], [1.736, 8.012, 18.377], [1.268, 7.892, 13.966], [3.675, 3.058, 14.241], [6.823, 7.384, 18.713], [4.952, 3.544, 15.861], [8.93, 3.042, 19.361], [4.425, 1.316, 21.625], [2.771, 4.024, 12.87], [5.21, 10.211, 17.702], [7.277, 4.706, 17.435], [5.083, 6.021, 16.897], [0.504, 8.035, 16.005], [1.684, 1.728, 16.863], [9.662, 7.686, 13.988], [9.2, 3.452, 15.33], [4.467, 8.514, 17.01]]}, "run_times": ["melt and quench of 2 cells with the learned potential PET-MAD, 64 runs (180 atoms): 2,666 to 7,675 s each on 4 vCPUs (AMD EPYC, Intel Xeon).", "r²SCAN relaxation, 128 runs (180 atoms): 144 to 955 s each on 16 vCPUs (AMD EPYC, Intel Xeon).", "HSE06 single point, 4 runs (180 atoms): 532 to 933 s each on 16 vCPUs (AMD EPYC)."]}